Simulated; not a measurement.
{"formula": "Ba2OSe", "space_group": "Pmn2_1", "property": "Bader charges", "method": {"name": "r²SCAN+rVV10, with Bader's analysis of the density", "program": "our DFT code", "known_error": "In our tests on over 100 crystals, our DFT code's and VASP's mean charges of an element differed by 0.01 e in the median, and by about 0.3 e at most, in perchlorates, where our DFT code's match a calculation with all the electrons."}, "notes": ["A Bader charge is not an oxidation state: in a salt it's usually smaller, and in an alloy it also counts how the atoms share the space.", "Our own script averages the atoms' charges, and gives any maximum of the density on a bond between two like atoms of a non-metal or metalloid to those atoms.", "The remaining notes are on the crystal's structure and ground state.", "The gap in r²SCAN+rVV10 is typically 20 to 30% too narrow, by our tests."], "caution": "The crystal's structure or ground state is in some doubt; see the notes after the results.", "values": {"mean_charges_e": {"Ba": 1.44, "O": -1.47, "Se": -1.41}, "mean_basin_volumes_Å3": {"Ba": 27.2, "O": 19.8, "Se": 40.0}}, "structure": {"cell": {"a": 4.107, "b": 8.483, "c": 6.553}, "sites": [["Ba", "2a", 0, 0.07, 0], ["Ba", "2a", 0, 0.6508, 0.0856], ["O", "2a", 0, 0.1251, 0.6207], ["Se", "2a", 0, 0.6479, 0.5933]], "relaxed_in": "r²SCAN+rVV10", "starting_structure": "a calculated one from the Open Quantum Materials Database"}, "ground_state": {"method": "r²SCAN+rVV10", "program": "our DFT code", "energy_above_hull_meV_per_atom": 104, "magnetic_order": "none"}, "notes_on_the_results": {"notes": ["The remaining notes are on the crystal's structure and ground state.", "Another structure of this formula, one built by analogy with a form of Ba₂OTe, in space group P4/nmm, lies 75 meV per atom below the crystal."]}, "run_times": {"this_property": ["Our DFT code, r²SCAN+rVV10 single point with Bader charges (8 atoms, 168 k-points): 39 s on 4 vCPUs (Intel Xeon)."]}}